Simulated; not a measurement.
{"property": "core-level binding energies and their shifts (XPS)", "surface": "bare anatase TiO₂(001)", "species": "The face's own top atoms, with nothing added.", "structure_from": "r²SCAN+rVV10 in our DFT code relaxed it.", "series": ["Core levels of bare TiO₂ and SrTiO₃, changing the form and face", "Core levels of anatase TiO₂(001), changing how the surface is ended"], "slab": "The slab was cut from the bulk crystal, with 4 trilayers, of which the lowest 2 are held. Its back is bare and relaxed. Here its cell has 72 O and 36 Ti in all, on 1.28 nm². This slab is the plain cut, which leaves out any reconstruction of the real clean face. An adsorbate can open its strained Ti–O–Ti bridges. The clean face is metastable, as a rearranged form of a slab of 108 atoms lies about 0.8 eV lower in r²SCAN+rVV10.", "definition": "A binding energy is the energy that takes one electron out of that atom's core shell, with the other electrons relaxed and the nuclei held, as in the main line of an X-ray photoelectron spectrum (XPS). It counts from the clean face's vacuum level, with the substrate's own lines held where they are on the clean face, as spectra are aligned in practice. A measured spectrum counts from the sample's Fermi level, and so lies several eV lower, so it's the distances between the lines here, the substrate's included, that compare with one. A shift is this line less the other, so that a positive one is a higher binding energy. Its initial-state part is the change in the depth of the shell's Kohn–Sham level without a hole, and its final-state part is the rest, which is negative where the hole is better screened. Satellites, multiplets and vibrations are left out.", "method": "Plane-wave PAW DFT in VASP 6.6.1, in r²SCAN, HSE06 and PBEsol, all on that one structure, with a cutoff of 450 eV, real-space projectors, Gaussian smearing of 0.05 eV, a shifted 2×2 mesh, and the Coulomb kernel cut off across the vacuum. The PAW files are O and Ti_sv. Each energy is the difference of two self-consistent total energies, with and without the hole (ΔSCF). The hole is spherical and has no spin, and the rest of the core is frozen. The runs have no spin. The electron leaves the slab. Our own classical correction turns the thin slab, with a hole in every cell, into a thick solid with one hole. It treats the hole as a charge in a layered dielectric (after Komsa and Pasquarello, Phys. Rev. Lett. 110, 095505, 2013), whose permittivity is the slab's own answer to a field in r²SCAN. With a hole the bands' fillings are held, with few or no empty bands, so VASP's warnings of too few bands and of their order are expected. The energy is minimised until a step gains under 3 meV, or for at most 16 steps (twice, if those still gain over 30), in PBEsol from the ground state's orbitals, and then in each other functional from the last one's. That aims at the state which grows out of the ground state, though where the hole pulls an empty level down, electrons can drift into it. HSE06 took one point of that mesh, plus r²SCAN's change from there to the whole mesh. Charges are Bader's, from critic2, and count the hole's own. They're only a rough guide to a shift, since a hole makes its atom's basin swell, and the border between two atoms of one element moves easily. A bond here is a distance within about 0.4 Å of the sum of two covalent radii.", "scale": "The calculation gives only differences, so each functional is made to match one measured line of each element, which no shift depends on: O 1s at 539.9 eV in H2O gas (as given by Ozaki et al., 2016); Ti 2p3/2 at 453.8 eV from the Fermi level in titanium (as given by the X-Ray Data Booklet), with HSE06 made to match r²SCAN on TiCl4 gas instead. ", "known_errors": "Our lab check was on OH, water and small molecules on oxides, half of them on TiO₂. r²SCAN missed 14 measured shifts between two lines of one element in one sample by 0.30 eV on average, or 11% of their mean size (HSE06 by 0.31 eV and PBEsol by 0.29 eV), and by 1.1 at most, and had the right sign in 14 of the 14 of 0.2 eV or more. It missed 4 distances between lines of unlike elements by 0.34 eV on average, or 0.16% (HSE06 by 0.26 eV and PBEsol by 0.53 eV), and by 0.5 at most. That met our own marks. A transition metal's own line in a compound is less sure: r²SCAN missed 6 measured shifts of Ti, Cr, Fe and Co between gases by 0.45 eV on average, or 18% (HSE06 by 0.30 eV). The scale of Ti is set in a metallic crystal, and carries over to other materials less well. On such scales r²SCAN's binding energies of gases were off from measurements by -0.1 to +0.1 eV for Sn, -1.2 to -0.3 eV for Ti, -1.1 to -0.3 eV for Cr, +0.3 to +0.4 eV for Fe and +0.2 to +0.9 eV for Co (at most 0.3%), and no other element was tested. A distance between such a line and another element's has that error too, and shifts between like compounds should be surer. On the molecules by which we chose the PAW files, r²SCAN's shifts differed on average from those of all-electron PySCF, whose whole core relaxes, by 0.03 eV for O (2%; 8 molecules; 0.05 eV in the final-state part alone) and 0.09 eV for Ti (3%; 3 molecules; 0.10 eV in the final-state part alone). In tests on a few insulators and semiconductors, a line moved by 0.03 eV on average and 0.16 at most with the holes twice as far apart, at the same coverage (21 holes, in PBEsol); by 0.03 eV on average and 0.10 at most with a thicker slab (9 holes, in PBEsol); by 0.01 eV on average and 0.08 at most with a finer k-mesh (15 holes, in PBEsol); by 0.03 eV on average and 0.13 at most with a cutoff of 600 eV and exact projectors (9 holes, in r²SCAN). Between our thin slabs of one compound, the distance of the substrate's own lines from each other varies by up to about 0.4 eV (0.7 in SrTiO₃). A line also depends on its structure: bonds 0.02 Å shorter moved one molecule's Hf 4f by 0.22 eV.", "substrate": {"about": "Its own lines are of a hole on one atom near the clean slab's middle, which is only 4 Å under its outermost atoms, moved by their initial-state shifts to the mean of that element's atoms there.", "doubt": "The energy of the hole in Ti was slow to settle, so such a line, and the shifts from it, are less sure.", "binding_energy_eV": {"Ti 2p3/2": {"r²SCAN": 462.88, "HSE06": 463.15, "PBEsol": 462.51}, "O 1s": {"r²SCAN": 535.11, "HSE06": 535.13, "PBEsol": 535.24}}, "standard_deviation_of_those_atoms'_levels_in_r²SCAN_eV": {"Ti": 0.0, "O": 0.13}, "electronic_permittivity_in_the_slab's_middle_in_r²SCAN": 5.8}, "lines": [{"line": "O 1s", "atom": "O1", "which_is": "O bonded to 2 Ti", "atoms_like_it_with_itself": 9, "bond_lengths_ang": {"Ti": [1.74, 2.2]}, "height_over_the_clean_face's_outermost_heavy_atom_ang": 0.0, "binding_energy_eV": {"r²SCAN": 534.5, "HSE06": 534.48, "PBEsol": 534.65}, "shifts": [{"from": "the substrate's own line", "eV": {"r²SCAN": -0.62, "HSE06": -0.65, "PBEsol": -0.59}, "initial-state_part_in_r²SCAN_eV": -0.7, "final-state_part_in_r²SCAN_eV": 0.08}], "in_r²SCAN": {"bader_charge_without_and_with_the_hole_e": [-1.09, -0.69], "correction_for_the_hole's_images_already_included_eV": 2.15}}, {"line": "Ti 2p3/2", "atom": "Ti2", "which_is": "Ti bonded to 5 O", "atoms_like_it_with_itself": 9, "bond_lengths_ang": {"O": [1.74, 1.92, 1.94, 1.94, 2.2]}, "height_over_the_clean_face's_outermost_heavy_atom_ang": -0.6, "doubt": "Its energy was slow to settle, probably as electrons drifted into a level that the hole pulls down. So every functional's value may include some or all of that transfer, and a measured line may be split, or lie higher. ", "binding_energy_eV": {"r²SCAN": 462.53, "HSE06": 462.69, "PBEsol": 462.19}, "shifts": [{"from": "the substrate's own line", "eV": {"r²SCAN": -0.36, "HSE06": -0.47, "PBEsol": -0.32}, "initial-state_part_in_r²SCAN_eV": -0.64, "final-state_part_in_r²SCAN_eV": 0.28}], "in_r²SCAN": {"bader_charge_without_and_with_the_hole_e": [2.26, 2.07], "correction_for_the_hole's_images_already_included_eV": 2.1}}, {"line": "O 1s", "atom": "O3", "which_is": "O bonded to 3 Ti", "atoms_like_it_with_itself": 9, "bond_lengths_ang": {"Ti": [1.94, 1.94, 1.96]}, "height_over_the_clean_face's_outermost_heavy_atom_ang": -0.9, "binding_energy_eV": {"r²SCAN": 535.08, "HSE06": 535.09, "PBEsol": 535.22}, "shifts": [{"from": "the substrate's own line", "eV": {"r²SCAN": -0.04, "HSE06": -0.04, "PBEsol": -0.01}, "initial-state_part_in_r²SCAN_eV": -0.21, "final-state_part_in_r²SCAN_eV": 0.17}], "in_r²SCAN": {"bader_charge_without_and_with_the_hole_e": [-1.18, -0.76], "correction_for_the_hole's_images_already_included_eV": 2.07}}, {"line": "O 1s", "atom": "O4", "which_is": "O bonded to 3 Ti", "atoms_like_it_with_itself": 9, "bond_lengths_ang": {"Ti": [1.92, 1.93, 1.93]}, "height_over_the_clean_face's_outermost_heavy_atom_ang": -2.5, "binding_energy_eV": {"r²SCAN": 535.38, "HSE06": 535.4, "PBEsol": 535.51}, "why_no_shift": "In this thin slab it's one of the atoms that set the substrate's own line.", "in_r²SCAN": {"bader_charge_without_and_with_the_hole_e": [-1.15, -0.75], "correction_for_the_hole's_images_already_included_eV": 2.02}}], "agreement_of_the_functionals": {"shifts_whose_sign_they_agree_on": 2, "shifts_whose_sign_they_disagree_on": 0, "other_shifts_within_0.1_eV_of_zero_in_one_or_more": 1, "their_mean_span": "0.08 eV, or 24% of the shifts' mean size"}, "structure": {"about": "In Å, with z along the outward normal. The atoms with lines are numbered, and the slab's nearest atoms follow.", "cell_ang": [[11.325, 0.0, 0.0], [0.0, 11.325, 0.0], [0.0, 0.0, 19.0]], "atoms": ["O1 0.00 0.00 0.00", "Ti2 0.00 1.65 -0.55", "O3 1.89 1.88 -0.91", "O4 0.00 5.38 -2.48", "O 0.00 1.60 -2.48", "Ti 0.00 5.43 -0.55", "Ti -1.89 5.51 -2.87", "Ti 1.89 5.51 -2.87", "O -1.89 1.88 -0.91", "Ti 3.77 1.65 -0.55", "Ti 1.89 1.73 -2.87", "Ti 0.00 -2.12 -0.55", "O 0.00 3.77 0.00", "O 3.77 1.60 -2.48", "O -1.89 5.66 -0.91", "O 1.89 5.66 -0.91", "O -1.89 3.58 -3.29", "O 1.89 3.58 -3.29", "O 3.78 0.00 0.00", "O 3.77 3.77 0.00", "O -1.89 -1.89 -0.91", "O 1.89 -1.89 -0.91", "O -1.89 7.36 -3.29", "O 1.89 7.36 -3.29", "Ti -1.89 1.73 -2.87", "O -1.89 5.47 -4.86", "O 1.89 5.47 -4.86", "O 1.89 -0.19 -3.29"]}, "run_times": ["the ground state of a slab in VASP, in PBEsol and then r²SCAN, with its answer to a field (108 atoms): 1,028 s on 16 vCPUs (AMD EPYC).", "the ground state of a slab in VASP, in PBEsol and then r²SCAN and then HSE06 (108 atoms): 4,204 s on 16 vCPUs (AMD EPYC).", "a core hole of a slab in VASP, in PBEsol and then r²SCAN, 6 runs (108 atoms): 530 to 853 s each on 16 vCPUs (AMD EPYC).", "a core hole of a slab in VASP, in PBEsol and then r²SCAN and then HSE06, 6 runs (108 atoms): 1,292 to 2,577 s each on 16 vCPUs (AMD EPYC, Intel Xeon)."]}